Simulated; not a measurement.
{"series": "Quadrupole couplings: split H₂ molecules in amorphous InGaZnO₄ of low density (5.53 g/cm³)", "what_changes": "the site", "about": "These values are gathered from the members' own records, and the series may have further members that aren't given here. A pair of members is compared in the methods that have both. The methods disagree on it if two put it in opposite orders, each by more than any stated margin, and it's otherwise too close to tell if one is within that margin. Signs are counted likewise. A percentage is null where the mean size is within the margin. Agreement between methods doesn't show that they're right.", "quantities": [{"quantity": "the size of ²H's C_Q at a hydroxyl's H at charge 0, in MHz", "methods_and_checks": ["Plane-wave PAW DFT in VASP 6.6.1, with the potentials In_d, Ga_d_GW, Zn, O and H, at 450 eV, in a periodic amorphous cell of about 72 metal atoms, made self-consistent at the one k-point (¼, ¼, ¼). Each run begins with a rough one in PBEsol, which in a charged cell gives a BRMIX warning, as it starts from neutral atoms. Every run is a single point at a structure that r²SCAN relaxed in our DFT code, in a cell that a learned potential had quenched. A defect's structure is a minimum from a search about one site. It needn't be the lowest there, nor its charge the stable one. The cell has one defect for about 100 O, and a uniform background cancels any charge. Its O are matched to the perfect film's by the least movement, which also names any vacant site, and a distance from the defect is from the nearest of that site and its H. r²SCAN and LAK are meta-GGAs, and HSE06 is a screened hybrid. A quadrupole coupling, as NMR sees it, is C_Q = eQV_zz/h, where V_zz is the largest principal value in size of the electric field gradient at the nucleus, with the atoms at rest and no spin. η is that tensor's asymmetry, from 0 to 1, and near 1 the sign of C_Q means little. Q is 2.85783 for ²H, −25.58 for ¹⁷O, 772 for ¹¹⁵In, 107 for ⁷¹Ga and 122 for ⁶⁷Zn, in mb (Pyykkö, Mol. Phys. 116, 1328, 2018), the last good to 8%. The cores are frozen, so their polarisation is left out. The atoms described are any H, any hydroxyl's O, the nearest metal to any H on metal and, where electrons are trapped, the nearby metal or pair of metals whose spheres gain most s electrons in r²SCAN. Beside an H, those must also match the metals that hold the electrons in our DFT code. If that leaves no O or no metal, the most changed one is added, which is that within 4 Å whose 1s level the defect moves most, up or down. In, Ga and Zn count as bonded to O within 2.65, 2.35 and 2.5 Å, and to H within 2.45, 2.2 and 2.25, and H to O within 1.3. Against PySCF's r²SCAN with all electrons in 11 small molecules, the gradients at In, Ga and Zn were on average 10 to 12% too small with the usual potentials, and 2 to 4% with semicore ones, which free the next s and p shells. With either they were about 4% too small at O, and 3% too large at H. In four cells of amorphous InGaZnO₄, semicore potentials raised In's by 10%, Ga's by 9% and Zn's by 4%. No value here is corrected for that. In five defects' cells with the usual potentials, a cutoff of 600 eV or four k-points moved an element's in r²SCAN by under 1% on average. No larger cell was tried, and no second code has repeated a film. Against seven measured couplings of Zn, Ga and O in crystalline oxides and hydroxides, r²SCAN's median miss was 20%, which misses our bar of 15%, LAK's 20% and HSE06's 18%. r²SCAN's were 20 to 26% too small at three Ga, 43% at the one Zn, and up to 17% too large at three O. With semicore potentials, which we tried afterwards, its median miss was 18%. We found none at In or H, or in a film."], "members": [{"member": "cell 2, site 116, H 168 (Ga2Zn)", "r²SCAN": 0.267, "LAK": 0.267, "HSE06": 0.269}, {"member": "cell 3, site 116, H 168 (GaZn)", "r²SCAN": 0.232, "LAK": 0.231, "HSE06": 0.234}], "agreement": {"margin": 0.002, "all methods": {"on_each_member's_sign": {"agree": 2, "disagree": 0}, "on_each_pair's_order": {"agree": 1, "disagree": 0}}, "LAK against r²SCAN": {"on_each_member's_sign": {"agree": 2, "disagree": 0}, "on_each_pair's_order": {"agree": 1, "disagree": 0}, "mean_difference": -0.0005, "mean_absolute_difference_as_percent_of_the_mean_size": 0.2, "mean_absolute_difference_in_changes_between_members_as_percent_of_their_mean_size": 2.9}, "HSE06 against r²SCAN": {"on_each_member's_sign": {"agree": 2, "disagree": 0}, "on_each_pair's_order": {"agree": 1, "disagree": 0}, "mean_difference": 0.002, "mean_absolute_difference_as_percent_of_the_mean_size": 0.8, "mean_absolute_difference_in_changes_between_members_as_percent_of_their_mean_size": 0.0}}}, {"quantity": "the size of ²H's C_Q at an H on metal at charge 0, in MHz", "methods_and_checks": ["Plane-wave PAW DFT in VASP 6.6.1, with the potentials In_d, Ga_d_GW, Zn, O and H, at 450 eV, in a periodic amorphous cell of about 72 metal atoms, made self-consistent at the one k-point (¼, ¼, ¼). Each run begins with a rough one in PBEsol, which in a charged cell gives a BRMIX warning, as it starts from neutral atoms. Every run is a single point at a structure that r²SCAN relaxed in our DFT code, in a cell that a learned potential had quenched. A defect's structure is a minimum from a search about one site. It needn't be the lowest there, nor its charge the stable one. The cell has one defect for about 100 O, and a uniform background cancels any charge. Its O are matched to the perfect film's by the least movement, which also names any vacant site, and a distance from the defect is from the nearest of that site and its H. r²SCAN and LAK are meta-GGAs, and HSE06 is a screened hybrid. A quadrupole coupling, as NMR sees it, is C_Q = eQV_zz/h, where V_zz is the largest principal value in size of the electric field gradient at the nucleus, with the atoms at rest and no spin. η is that tensor's asymmetry, from 0 to 1, and near 1 the sign of C_Q means little. Q is 2.85783 for ²H, −25.58 for ¹⁷O, 772 for ¹¹⁵In, 107 for ⁷¹Ga and 122 for ⁶⁷Zn, in mb (Pyykkö, Mol. Phys. 116, 1328, 2018), the last good to 8%. The cores are frozen, so their polarisation is left out. The atoms described are any H, any hydroxyl's O, the nearest metal to any H on metal and, where electrons are trapped, the nearby metal or pair of metals whose spheres gain most s electrons in r²SCAN. Beside an H, those must also match the metals that hold the electrons in our DFT code. If that leaves no O or no metal, the most changed one is added, which is that within 4 Å whose 1s level the defect moves most, up or down. In, Ga and Zn count as bonded to O within 2.65, 2.35 and 2.5 Å, and to H within 2.45, 2.2 and 2.25, and H to O within 1.3. Against PySCF's r²SCAN with all electrons in 11 small molecules, the gradients at In, Ga and Zn were on average 10 to 12% too small with the usual potentials, and 2 to 4% with semicore ones, which free the next s and p shells. With either they were about 4% too small at O, and 3% too large at H. In four cells of amorphous InGaZnO₄, semicore potentials raised In's by 10%, Ga's by 9% and Zn's by 4%. No value here is corrected for that. In five defects' cells with the usual potentials, a cutoff of 600 eV or four k-points moved an element's in r²SCAN by under 1% on average. No larger cell was tried, and no second code has repeated a film. Against seven measured couplings of Zn, Ga and O in crystalline oxides and hydroxides, r²SCAN's median miss was 20%, which misses our bar of 15%, LAK's 20% and HSE06's 18%. r²SCAN's were 20 to 26% too small at three Ga, 43% at the one Zn, and up to 17% too large at three O. With semicore potentials, which we tried afterwards, its median miss was 18%. We found none at In or H, or in a film."], "members": [{"member": "cell 2, site 116, H 169 (Zn)", "r²SCAN": 0.06, "LAK": 0.062, "HSE06": 0.061}, {"member": "cell 3, site 116, H 169 (Zn2)", "r²SCAN": 0.054, "LAK": 0.055, "HSE06": 0.055}], "agreement": {"margin": 0.002, "all methods": {"on_each_member's_sign": {"agree": 2, "disagree": 0}, "on_each_pair's_order": {"agree": 1, "disagree": 0}}, "LAK against r²SCAN": {"on_each_member's_sign": {"agree": 2, "disagree": 0}, "on_each_pair's_order": {"agree": 1, "disagree": 0}, "mean_difference": 0.0015, "mean_absolute_difference_as_percent_of_the_mean_size": 2.6, "mean_absolute_difference_in_changes_between_members_as_percent_of_their_mean_size": 16.7}, "HSE06 against r²SCAN": {"on_each_member's_sign": {"agree": 2, "disagree": 0}, "on_each_pair's_order": {"agree": 1, "disagree": 0}, "mean_difference": 0.001, "mean_absolute_difference_as_percent_of_the_mean_size": 1.8, "mean_absolute_difference_in_changes_between_members_as_percent_of_their_mean_size": 0.0}}}, {"quantity": "the size of ¹⁷O's C_Q at a hydroxyl's O at charge 0, in MHz", "methods_and_checks": ["Plane-wave PAW DFT in VASP 6.6.1, with the potentials In_d, Ga_d_GW, Zn, O and H, at 450 eV, in a periodic amorphous cell of about 72 metal atoms, made self-consistent at the one k-point (¼, ¼, ¼). Each run begins with a rough one in PBEsol, which in a charged cell gives a BRMIX warning, as it starts from neutral atoms. Every run is a single point at a structure that r²SCAN relaxed in our DFT code, in a cell that a learned potential had quenched. A defect's structure is a minimum from a search about one site. It needn't be the lowest there, nor its charge the stable one. The cell has one defect for about 100 O, and a uniform background cancels any charge. Its O are matched to the perfect film's by the least movement, which also names any vacant site, and a distance from the defect is from the nearest of that site and its H. r²SCAN and LAK are meta-GGAs, and HSE06 is a screened hybrid. A quadrupole coupling, as NMR sees it, is C_Q = eQV_zz/h, where V_zz is the largest principal value in size of the electric field gradient at the nucleus, with the atoms at rest and no spin. η is that tensor's asymmetry, from 0 to 1, and near 1 the sign of C_Q means little. Q is 2.85783 for ²H, −25.58 for ¹⁷O, 772 for ¹¹⁵In, 107 for ⁷¹Ga and 122 for ⁶⁷Zn, in mb (Pyykkö, Mol. Phys. 116, 1328, 2018), the last good to 8%. The cores are frozen, so their polarisation is left out. The atoms described are any H, any hydroxyl's O, the nearest metal to any H on metal and, where electrons are trapped, the nearby metal or pair of metals whose spheres gain most s electrons in r²SCAN. Beside an H, those must also match the metals that hold the electrons in our DFT code. If that leaves no O or no metal, the most changed one is added, which is that within 4 Å whose 1s level the defect moves most, up or down. In, Ga and Zn count as bonded to O within 2.65, 2.35 and 2.5 Å, and to H within 2.45, 2.2 and 2.25, and H to O within 1.3. Against PySCF's r²SCAN with all electrons in 11 small molecules, the gradients at In, Ga and Zn were on average 10 to 12% too small with the usual potentials, and 2 to 4% with semicore ones, which free the next s and p shells. With either they were about 4% too small at O, and 3% too large at H. In four cells of amorphous InGaZnO₄, semicore potentials raised In's by 10%, Ga's by 9% and Zn's by 4%. No value here is corrected for that. In five defects' cells with the usual potentials, a cutoff of 600 eV or four k-points moved an element's in r²SCAN by under 1% on average. No larger cell was tried, and no second code has repeated a film. Against seven measured couplings of Zn, Ga and O in crystalline oxides and hydroxides, r²SCAN's median miss was 20%, which misses our bar of 15%, LAK's 20% and HSE06's 18%. r²SCAN's were 20 to 26% too small at three Ga, 43% at the one Zn, and up to 17% too large at three O. With semicore potentials, which we tried afterwards, its median miss was 18%. We found none at In or H, or in a film."], "members": [{"member": "cell 2, site 116, O 148 (Ga2Zn)", "r²SCAN": 5.23, "LAK": 5.52, "HSE06": 5.22}, {"member": "cell 3, site 116, O 116 (GaZn)", "r²SCAN": 4.4, "LAK": 4.6, "HSE06": 4.53}], "agreement": {"margin": 0.02, "all methods": {"on_each_member's_sign": {"agree": 2, "disagree": 0}, "on_each_pair's_order": {"agree": 1, "disagree": 0}}, "LAK against r²SCAN": {"on_each_member's_sign": {"agree": 2, "disagree": 0}, "on_each_pair's_order": {"agree": 1, "disagree": 0}, "mean_difference": 0.245, "mean_absolute_difference_as_percent_of_the_mean_size": 5.1, "mean_absolute_difference_in_changes_between_members_as_percent_of_their_mean_size": 10.8}, "HSE06 against r²SCAN": {"on_each_member's_sign": {"agree": 2, "disagree": 0}, "on_each_pair's_order": {"agree": 1, "disagree": 0}, "mean_difference": 0.06, "mean_absolute_difference_as_percent_of_the_mean_size": 1.5, "mean_absolute_difference_in_changes_between_members_as_percent_of_their_mean_size": 16.9}}}, {"quantity": "the size of ⁶⁷Zn's C_Q at the nearest metal to an H on metal at charge 0, in MHz", "methods_and_checks": ["Plane-wave PAW DFT in VASP 6.6.1, with the potentials In_d, Ga_d_GW, Zn, O and H, at 450 eV, in a periodic amorphous cell of about 72 metal atoms, made self-consistent at the one k-point (¼, ¼, ¼). Each run begins with a rough one in PBEsol, which in a charged cell gives a BRMIX warning, as it starts from neutral atoms. Every run is a single point at a structure that r²SCAN relaxed in our DFT code, in a cell that a learned potential had quenched. A defect's structure is a minimum from a search about one site. It needn't be the lowest there, nor its charge the stable one. The cell has one defect for about 100 O, and a uniform background cancels any charge. Its O are matched to the perfect film's by the least movement, which also names any vacant site, and a distance from the defect is from the nearest of that site and its H. r²SCAN and LAK are meta-GGAs, and HSE06 is a screened hybrid. A quadrupole coupling, as NMR sees it, is C_Q = eQV_zz/h, where V_zz is the largest principal value in size of the electric field gradient at the nucleus, with the atoms at rest and no spin. η is that tensor's asymmetry, from 0 to 1, and near 1 the sign of C_Q means little. Q is 2.85783 for ²H, −25.58 for ¹⁷O, 772 for ¹¹⁵In, 107 for ⁷¹Ga and 122 for ⁶⁷Zn, in mb (Pyykkö, Mol. Phys. 116, 1328, 2018), the last good to 8%. The cores are frozen, so their polarisation is left out. The atoms described are any H, any hydroxyl's O, the nearest metal to any H on metal and, where electrons are trapped, the nearby metal or pair of metals whose spheres gain most s electrons in r²SCAN. Beside an H, those must also match the metals that hold the electrons in our DFT code. If that leaves no O or no metal, the most changed one is added, which is that within 4 Å whose 1s level the defect moves most, up or down. In, Ga and Zn count as bonded to O within 2.65, 2.35 and 2.5 Å, and to H within 2.45, 2.2 and 2.25, and H to O within 1.3. Against PySCF's r²SCAN with all electrons in 11 small molecules, the gradients at In, Ga and Zn were on average 10 to 12% too small with the usual potentials, and 2 to 4% with semicore ones, which free the next s and p shells. With either they were about 4% too small at O, and 3% too large at H. In four cells of amorphous InGaZnO₄, semicore potentials raised In's by 10%, Ga's by 9% and Zn's by 4%. No value here is corrected for that. In five defects' cells with the usual potentials, a cutoff of 600 eV or four k-points moved an element's in r²SCAN by under 1% on average. No larger cell was tried, and no second code has repeated a film. Against seven measured couplings of Zn, Ga and O in crystalline oxides and hydroxides, r²SCAN's median miss was 20%, which misses our bar of 15%, LAK's 20% and HSE06's 18%. r²SCAN's were 20 to 26% too small at three Ga, 43% at the one Zn, and up to 17% too large at three O. With semicore potentials, which we tried afterwards, its median miss was 18%. We found none at In or H, or in a film."], "members": [{"member": "cell 2, site 116, Zn 64 (3 O and 1 H)", "r²SCAN": 37.0, "LAK": 37.4, "HSE06": 37.7}, {"member": "cell 3, site 116, Zn 60 (3 O and 1 H)", "r²SCAN": 13.0, "LAK": 13.0, "HSE06": 13.6}], "agreement": {"margin": 0.2, "all methods": {"on_each_member's_sign": {"agree": 2, "disagree": 0}, "on_each_pair's_order": {"agree": 1, "disagree": 0}}, "LAK against r²SCAN": {"on_each_member's_sign": {"agree": 2, "disagree": 0}, "on_each_pair's_order": {"agree": 1, "disagree": 0}, "mean_difference": 0.2, "mean_absolute_difference_as_percent_of_the_mean_size": 0.8, "mean_absolute_difference_in_changes_between_members_as_percent_of_their_mean_size": 1.7}, "HSE06 against r²SCAN": {"on_each_member's_sign": {"agree": 2, "disagree": 0}, "on_each_pair's_order": {"agree": 1, "disagree": 0}, "mean_difference": 0.65, "mean_absolute_difference_as_percent_of_the_mean_size": 2.6, "mean_absolute_difference_in_changes_between_members_as_percent_of_their_mean_size": 0.4}}}]}